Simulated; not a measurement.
{"formula": "LaPd3Al2", "space_group": "Cmcm", "property": "electric field gradients and quadrupole couplings", "method": {"name": "r²SCAN", "program": "our DFT code", "known_error": "In our tests on 74 crystals, 83 quadrupole couplings of various elements lay typically 10% from the measured ones, and within 25% four times in five, though small ones can be far off."}, "notes": ["The gradients are for atoms at rest. Vzz is the tensor's principal value of largest size. A coupling is the size of eQVzz/h, for the isotope's tabulated quadrupole moment Q (Stone, IAEA, INDC(NDS)-0833, 2021). A site's number counts its element's sites in the structure's order."], "caution": "Some of these results are doubtful; see the notes after them.", "values": {"sites": {"La": {"Vzz_1e21_V_per_m2": 5.49, "asymmetry": 0.76, "isotope": "139La", "quadrupole_coupling_size_MHz": 27.4, "highest_NQR_line_MHz": 5.5}, "Pd1": {"Vzz_1e21_V_per_m2": 8.64, "asymmetry": 0.41, "isotope": "105Pd", "quadrupole_coupling_size_MHz": 138, "highest_NQR_line_MHz": 40.1}, "Pd2": {"Vzz_1e21_V_per_m2": 4.42, "asymmetry": 0.84, "isotope": "105Pd", "quadrupole_coupling_size_MHz": 70.5, "highest_NQR_line_MHz": 19.1}, "Al": {"Vzz_1e21_V_per_m2": 0.89, "asymmetry": 0.92, "Vzz_axis": "at 90° to its shortest bond (to Pd)", "isotope": "27Al", "quadrupole_coupling_size_MHz": 3.15, "highest_NQR_line_MHz": 0.844}}}, "structure": {"cell": {"a": 10.104, "b": 8.291, "c": 5.405}, "sites": [["La", "4c", 0, 0.1887, 0.25], ["Pd", "4c", 0, 0.5429, 0.25], ["Pd", "8g", 0.1817, 0.7825, 0.25], ["Al", "8e", 0.2846, 0, 0]], "relaxed_in": "r²SCAN", "starting_structure": "a calculated one from the Alexandria database"}, "ground_state": {"method": "r²SCAN", "program": "our DFT code", "energy_above_hull_meV_per_atom": 10, "magnetic_order": "none"}, "notes_on_the_results": {"notes": ["By Löwdin's projections, Al's p orbital along the axis of Vzz holds 0.74 electrons, and the two across it 0.78 each on average. These counts move charge from anions to cations, so they compare only between sites with like neighbours, and to about 0.03 electron. In our tests an imbalance of under 0.2 electron followed the gradient poorly.", "The gradient at Pd1 and Pd2 is what is left of large parts that cancel. In our repeats of gradients over 0.3 × 10²¹ V/m² that passed our other checks, our DFT code's and VASP's sizes differed by over a quarter at 3 of 36 sites of Pd and 12 of 55 of Pt.", "At La, Pd1 and Pd2, a coarser mesh of k-points may change the gradient by up to a quarter, or by 0.04 × 10²¹ V/m² where it is small.", "Where the asymmetry is near 1, Vzz's sign and axis say little.", "The remaining notes are on the crystal's structure and ground state.", "The crystal lies 10 meV per atom above another structure of this formula, one from OQMD in space group Pnma."]}, "run_times": {"this_property": ["Our DFT code, r²SCAN single point with electric field gradients, 2 runs (12 atoms): 16 s (420 k-points) and 24 s (900 k-points) on 16 vCPUs (Intel Xeon).", "Our DFT code, r²SCAN single point (12 atoms, 420 k-points): 14 s on 16 vCPUs (Intel Xeon).", "Together these used 14 vCPU-minutes."]}}